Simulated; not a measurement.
{"formula": "Cs2V5O13", "space_group": "I4mm", "property": "band gap and magnetic moments under pressure", "method": {"name": "r²SCAN+U (U = 1 eV on V), from cells of slightly less and more volume with the shape and atoms relaxed, at 0 K", "program": "dft", "known_error": "In our tests of r²SCAN on nine mostly stiff crystals without moments, the gap's dE/d ln V was on average 1.0 eV from the measured one and its dE/dP 7 meV per GPa, though a soft crystal's error per GPa can be many times that, and those tests say nothing of a magnet's slopes."}, "notes": ["The remaining notes are on the crystal's structure and ground state.", "r²SCAN+U can choose the wrong magnetic order, or give one to a crystal that really has none.", "A U can give moments to a compound with one d electron that really has none, as it does the metal SrVO₃, and VO₂, whose ions really pair."], "caution": "Some of these results are doubtful; see the notes after them.", "values": {"gap_slope_with_pressure_meV_per_GPa": -33.7, "gap_slope_with_log_volume_eV": 0.54, "least_direct_gap_slope_with_log_volume_eV": 0.46, "log_moment_slope_with_log_volume": 0.09, "hydrostatic_bulk_modulus_GPa": 16.0}, "structure": {"cell": {"a": 7.812, "c": 11.732}, "sites": [["Cs", "4b", 0, 0.5, 0], ["V", "2a", 0, 0, 0.1046], ["V", "8c", 0.2228, 0.2228, 0.7512], ["O", "2a", 0, 0, 0.9687], ["O", "8c", 0.17, 0.17, 0.1477], ["O", "8c", 0.2147, 0.2147, 0.3745], ["O", "8d", 0.2666, 0, 0.7333]], "relaxed_in": "r²SCAN+U (U = 1 eV on V)", "starting_structure": "a calculated one from the Materials Project"}, "ground_state": {"method": "r²SCAN+U", "program": "dft", "energy_above_hull_meV_per_atom": 0, "band_gap_eV": 1.46, "magnetic_order": "antiferromagnetic"}, "notes_on_the_results": {"notes": ["With 2% less and more volume (steps of 0.02 in ln V), and the shape and atoms relaxed, in the same magnetic order, the pressure changes by +0.35 and −0.29 GPa, which is a bulk modulus of 16.0 GPa. Each 1% of volume changes a by 0.16% and c by 0.68%.", "The r²SCAN+U gap changes by −11 meV when squeezed and by +11 meV when stretched, so dE/d ln V is 0.54 eV and dE/dP is −33.7 meV per GPa.", "The least direct gap changes by −9 meV when squeezed and by +9 meV when stretched, so its dE/d ln V is 0.46 eV and its dE/dP is −29.1 meV per GPa.", "The integral of the spin density's size, which is 0.07 μB per atom, changes by −0.18% when squeezed and by +0.17% when stretched, so d ln m/d ln V is 0.09.", "A slope of under 1 eV in the volume is within the method's error, so even its sign is unsure."]}, "run_times": {"this_property": ["r²SCAN+U relaxation in a fixed cell, 6 runs (40 atoms, 72 k-points, spin-polarised): from 82 s (2 steps) to 3.0 min (6 steps) on 16 vCPUs (AMD EPYC), summing to 14 min.", "r²SCAN+U single point with band energies, 3 runs (40 atoms, 72 k-points, bands at 13 k-points, spin-polarised): 56 to 69 s each on 16 vCPUs (AMD EPYC), summing to 3.1 min.", "Together these used 4.5 vCPU-hours."]}}